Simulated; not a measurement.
{"formula": "C15H13N3O5", "space_group": "P-1", "property": "relaxed structure and formation energy", "method": {"name": "r²SCAN+rVV10", "program": "dft", "known_error": "On molecular and organic crystals with hydrogen in our tests, none with a Hubbard U, it put 14 formation energies 0.1 eV per atom below their measured enthalpies, and made volumes 5% too small, on average. Its competing phases and elements may have used any of our builds. Put on one zero, their energies agreed within 0.13 meV per atom in nine of ten, but about one magnetic run in fifty ended in another state."}, "notes": ["The hull is built from a list of measured and predicted phases of these elements, in the same method. Most of those were relaxed by a learned potential and then loosely by DFT, which in a few left the potential's cell as it was.", "The formation energy leaves out zero-point energy, which matters with so much hydrogen, and in our tests those of compounds rich in N–H bonds lay 0.06 to 0.19 eV per atom below their measured enthalpies.", "The cohesive energy is relative to free atoms, and not to free molecules.", "An organic compound can lie far above the hull and still keep, since its bonds change only over high barriers.", "The groups are judged by their atoms' distances, and leave out bonds to metals.", "A label such as C1 counts that element's sites, in the structure's order.", "The formation energy is relative to graphite, H₂ molecules, O₂ molecules and N₂ molecules.", "Our list of phases has no other structure of this formula, so none was compared."], "caution": "Some of these results are doubtful; see the notes after them.", "values": {"formation_energy_eV_per_atom": -0.192, "energy_above_hull_meV_per_atom": 324, "cohesive_energy_eV_per_atom": 5.04, "band_gap_eV": 1.95, "gap_is_direct": false, "least_direct_gap_eV": 1.96, "density_g_per_cm3": 1.61, "volume_Å3_per_atom": 9.05, "magnetic_order": "none", "covalent_groups_of_non_metals_per_formula_unit": {"C15H13N3O5": 1}, "dimensions_of_bonding": 0, "is_polar": false, "nearest_neighbours_Å": {"H–O": 0.99, "H–N": 1.02, "C–H": 1.08, "O–N": 1.23, "C–O": 1.25, "C–N": 1.29, "C–C": 1.38}, "neighbours": {"C1": "1 O at 1.25 Å, 1 N at 1.36 Å and 1 C at 1.46 Å", "C2 and C14": "1 O at 1.33 to 1.34 Å and 2 C at 1.39 to 1.42 Å", "C3, C6 and C8": "3 C at 1.38 to 1.49 Å", "C4": "1 H at 1.09 Å, 1 N at 1.29 Å and 1 C at 1.46 Å (N–C–C 118°)", "C5": "3 H at 1.09 Å and 1 C at 1.49 Å", "C7, C10, C11, C12, C13 and C15": "1 H at 1.08 to 1.09 Å and 2 C at 1.38 to 1.40 Å (C–C–C 119 to 122°)", "C9": "2 C at 1.40 and 1.42 Å and 1 N at 1.43 Å", "H1": "1 N at 1.02 Å, facing 1 O at 2.34 Å (N–H···O 172°)", "H2, H4, H5, H6, H8, H9, H10, H11, H12 and H13": "1 C at 1.08 to 1.09 Å", "H3 and H7": "1 O at 0.99 to 1.00 Å, facing 1 O at 1.60 to 1.73 Å (O–H···O 151 to 174°)", "O1 and O4": "1 N at 1.23 to 1.24 Å", "O2 and O5": "1 H at 0.99 to 1.00 Å and 1 C at 1.33 to 1.34 Å", "O3": "1 C at 1.25 Å", "N1": "1 H at 1.02 Å, 1 N at 1.35 Å and 1 C at 1.36 Å (N–N–C 118°)", "N2": "2 O at 1.23 and 1.24 Å (122° apart) and 1 C at 1.43 Å", "N3": "1 C at 1.29 Å and 1 N at 1.35 Å (C–N–N 117°)"}, "lowest_mixture_of_other_formulas": [{"formula": "(NH4)2CO3·H2O", "space_group": "Pnma", "share_of_atoms": 0.472, "formation_energy_eV_per_atom": -0.855, "structure_is_from": "OQMD"}, {"formula": "C", "share_of_atoms": 0.375}, {"formula": "NH4CH2O2N", "space_group": "Ibam", "share_of_atoms": 0.153, "formation_energy_eV_per_atom": -0.731, "structure_is_from": "the Materials Project"}], "energy_above_that_mixture_meV_per_atom": 324}, "structure": {"cell": {"a": 7.47, "b": 8.79, "c": 10.76, "alpha": 86.59, "beta": 72.57, "gamma": 75.25}, "sites": [["C", "2i", 0.0307, 0.0391, 0.2462], ["C", "2i", 0.1035, 0.7859, 0.9099], ["C", "2i", 0.1062, 0.9203, 0.8305], ["C", "2i", 0.1669, 0.7418, 0.4532], ["C", "2i", 0.2336, 0.5927, 0.0612], ["C", "2i", 0.2372, 0.7376, 0.9817], ["C", "2i", 0.2464, 0.0033, 0.8235], ["C", "2i", 0.2986, 0.7039, 0.534], ["C", "2i", 0.3013, 0.5823, 0.6266], ["C", "2i", 0.3726, 0.8233, 0.9713], ["C", "2i", 0.3787, 0.9553, 0.8928], ["C", "2i", 0.4371, 0.5515, 0.696], ["C", "2i", 0.4381, 0.7885, 0.5154], ["C", "2i", 0.4293, 0.2395, 0.413], ["C", "2i", 0.4303, 0.3597, 0.3213], ["H", "2i", 0.0453, 0.17, 0.6866], ["H", "2i", 0.0799, 0.6618, 0.4478], ["H", "2i", 0.0952, 0.2556, 0.1438], ["H", "2i", 0.0972, 0.6065, 0.1392], ["H", "2i", 0.2561, 0.1041, 0.7614], ["H", "2i", 0.2427, 0.4922, 0.0022], ["H", "2i", 0.2407, 0.1497, 0.37], ["H", "2i", 0.3534, 0.5649, 0.1035], ["H", "2i", 0.3269, 0.3821, 0.2662], ["H", "2i", 0.4328, 0.4572, 0.7654], ["H", "2i", 0.4424, 0.8807, 0.4444], ["H", "2i", 0.48, 0.7831, 0.0232], ["H", "2i", 0.491, 0.0162, 0.8824], ["O", "2i", 0.0114, 0.5341, 0.6286], ["O", "2i", 0.0205, 0.303, 0.0823], ["O", "2i", 0.1376, 0.127, 0.2501], ["O", "2i", 0.2049, 0.3589, 0.7093], ["O", "2i", 0.3034, 0.1497, 0.4389], ["N", "2i", 0.0402, 0.9034, 0.3146], ["N", "2i", 0.1651, 0.4869, 0.656], ["N", "2i", 0.1607, 0.8706, 0.3896]], "relaxed_in": "r²SCAN+rVV10", "before_relaxation": {"source": "a measured one from the Crystallography Open Database", "space_group": "P-1", "cell": {"a": 7.643, "b": 9.055, "c": 10.876, "alpha": 84.86, "beta": 72.73, "gamma": 77.48}, "sites": [["C", "2i", 0.0349, 0.0391, 0.25], ["C", "2i", 0.1006, 0.793, 0.9055], ["C", "2i", 0.1023, 0.923, 0.8241], ["C", "2i", 0.1671, 0.7472, 0.4548], ["C", "2i", 0.2271, 0.6097, 0.0606], ["C", "2i", 0.2307, 0.7499, 0.9763], ["C", "2i", 0.2382, 0.0073, 0.8151], ["C", "2i", 0.2972, 0.7059, 0.5339], ["C", "2i", 0.298, 0.5844, 0.6246], ["C", "2i", 0.362, 0.8374, 0.9628], ["C", "2i", 0.3668, 0.9659, 0.8822], ["C", "2i", 0.4284, 0.552, 0.6927], ["C", "2i", 0.4346, 0.7895, 0.5169], ["C", "2i", 0.4367, 0.2405, 0.4132], ["C", "2i", 0.4398, 0.3606, 0.3242], ["H", "2i", 0.038, 0.152, 0.679], ["H", "2i", 0.0888, 0.6833, 0.4507], ["H", "2i", 0.0948, 0.2619, 0.1239], ["H", "2i", 0.1039, 0.6144, 0.1187], ["H", "2i", 0.2413, 0.0937, 0.762], ["H", "2i", 0.2598, 0.5225, 0.0081], ["H", "2i", 0.2672, 0.1533, 0.3778], ["H", "2i", 0.3153, 0.6022, 0.1091], ["H", "2i", 0.3538, 0.3816, 0.2768], ["H", "2i", 0.4271, 0.4701, 0.7508], ["H", "2i", 0.4406, 0.8688, 0.4562], ["H", "2i", 0.4497, 0.81, 0.0086], ["H", "2i", 0.4573, 0.023, 0.8743], ["O", "2i", 0.0093, 0.5373, 0.6306], ["O", "2i", 0.0217, 0.2979, 0.082], ["O", "2i", 0.1416, 0.1244, 0.2503], ["O", "2i", 0.198, 0.3616, 0.6992], ["O", "2i", 0.3095, 0.1502, 0.4392], ["N", "2i", 0.0419, 0.9068, 0.3189], ["N", "2i", 0.1593, 0.4889, 0.6524], ["N", "2i", 0.1643, 0.8724, 0.3922]]}}, "measured": ["Measured at 298 K: a = 7.643 Å, b = 9.055 Å, c = 10.876 Å, α = 84.86°, β = 72.73° and γ = 77.48° (Zhu et al., Acta Crystallographica E, 2012; COD 2234000). The relaxed volume is 7.1% smaller. In the measured cell, the relaxed fractional coordinates put every atom but H within 0.18 Å of its measured place, and every H within 0.40 Å. A measured place of H is often rough, above all where it was found with X-rays, which hardly see H and put it too near the atom that it is bonded to."], "notes_on_the_results": {"notes": ["DFT reaches this structure both by itself and after a learned potential has taken the relaxation's first steps. No distortion of lower symmetry was looked for, except any that an order of spins or orbitals brings, so the crystal may be unstable against one.", "Its volume ends 7% smaller than in the measured structure from which it began. The calculation leaves out thermal and zero-point expansion.", "The strongest bonds, judged by their lengths, form separate C₁₅H₁₃O₅N₃ groups, and the shortest contact between those is H–O at 1.73 Å. Between atoms other than H it is O–O at 2.72 Å.", "No moments survive from a start with parallel spins.", "The band gap is indirect, from the zone-boundary point k = (0, 0.5, −0.5) to the zone-boundary point k = (0, 0, 0.5). The least direct gap lies at the zone-boundary point k = (0, 0.5, −0.5). Here k is in the reciprocal axes of the conventional cell.", "In our tests on crystals of molecules, so narrow a gap in r²SCAN+rVV10 was typically 25 to 40% narrower than HSE06's, which may itself be too narrow."]}, "run_times": {"relaxation_and_ground_state": ["The learned potential PET-MAD, first guess at the structure, which DFT may not use (72 atoms): 57 s on 4 vCPUs (AMD EPYC).", "r²SCAN+rVV10 single point, 2 runs (72 atoms, 18 k-points, spin-polarised): 14 to 41 s each on 16 vCPUs.", "r²SCAN+rVV10 relaxation, 5 runs (72 atoms): from 6 s (12 k-points, 2 steps) to 95 s (18 k-points, 15 steps) on 16 vCPUs, summing to 4.1 min.", "r²SCAN+rVV10 single point with band energies, 3 runs (72 atoms, 18 k-points): from 34 s (bands at 59 k-points) to 67 s (bands at 96 k-points) on 16 vCPUs (Intel Xeon), summing to 2.3 min.", "Together these used 2.0 vCPU-hours."]}}